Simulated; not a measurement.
{"formula": "Sr2In2O5", "space_group": "Ima2", "property": "lattice thermal conductivity", "of": {"temperature_K": 600}, "method": {"name": "the phonons' Boltzmann equation with three-phonon, four-phonon and isotope scattering, and wave-like tunnelling between branches, on forces from r²SCAN", "program": "The DFT code, phono3py 4.13 and FourPhonon 1.3, with our own scripts for the force constants", "known_error": "In our tests near 300 K, some in PBEsol, crystals that were too anharmonic for this method or had imaginary modes came out at 0.3 to 4 times the measured value."}, "notes": ["Wavevectors q are in the reciprocal axes of the conventional cell.", "The remaining notes are on the crystal's structure and ground state.", "The gap of an oxide of Zn, Cd, In or tetravalent Sn in r²SCAN is often half the real one."], "caution": "Some of these results are doubtful; see the notes after them.", "structure": {"cell": {"a": 15.862, "b": 6.066, "c": 5.837}, "sites": [["Sr", "8c", 0.107, 0.025, 0], ["In", "4a", 0, 0, 0.4866], ["In", "4b", 0.25, 0.5634, 0.028], ["O", "4b", 0.25, 0.6178, 0.3858], ["O", "8c", 0.0161, 0.7442, 0.2403], ["O", "8c", 0.1385, 0.0782, 0.4436]], "relaxed_in": "r²SCAN", "starting_structure": "a measured one from the Crystallography Open Database"}, "values": {"conductivity_W_per_m_K": null}, "ground_state": {"method": "r²SCAN", "program": "dft", "energy_above_hull_meV_per_atom": 46, "magnetic_order": "none"}, "notes_on_the_results": {"notes": ["The conductivity isn't settled, since at 600 K the calculated widths of its phonons are on average 9.1% of their frequencies, and we trust this perturbation theory only up to 8%. The fitted force constants give no imaginary phonon.", "The solution itself came to 1.51 W/(m K), as a mean over directions. That and the figures below may be far off, and count as no values. In our tests, crystals that were too anharmonic mostly came out at 0.4 to 0.9 times their measured conductivities, but CuI at 4 times. The force constants were fitted to the forces in 78 randomly displaced supercells, with Born charges found by perturbation theory with r²SCAN.", "By direction, the solution came to 1.45 W/(m K) along a, 1.52 along b and 1.55 along c.", "The heat capacity is 2.53 MJ/(m³ K). In displacements as large as classical thermal motion's, the cubic forces are 27% of the harmonic ones. The strongest bonds set that figure, which says little of a loosely held atom. Over all the modes, most of which carry little heat, the phonons' widths are on average 9.1% of their frequencies. Four-phonon collisions make 15% of the scattering of those that carry the heat.", "Half of the heat is carried by phonons below 47 cm⁻¹, and nine tenths below 216, in a spectrum that reaches 686. Half is carried by free paths of over 12 nm, in modes that hold 0.47% of the heat capacity. Half is carried by phonons that are faster than 2.6 km/s, and half by those that live longer than 4.0 ps. These medians follow whichever modes still carry the heat, so more scattering can raise them.", "By frequency, in steps of 50 cm⁻¹ from zero, the shares of the heat are 56, 24, 6, 3, 2, 2, 1, 1 and 0%, with 5% above 450. By branch, counted from the lowest at each wavevector, the first 6 carry 24, 29, 22, 2, 2 and 1%, and the other 48 together 21%.", "These are the 8 modes with the largest shares of the heat on this mesh of 378 wavevectors, each with its number of equivalent wavevectors, its frequency, speed and lifetime, and their joint share: branch 3 at q = (0, 0, 1/9), ×2, 35 cm⁻¹, 5.2 km/s, 8.8 ps, 3.2%; branch 2 at q = (1/3, 0, 0), ×2, 21 cm⁻¹, 3.0 km/s, 23 ps, 3.2%; branch 2 at q = (1/3, 1/7, 1/9), ×8, 35 cm⁻¹, 2.7 km/s, 8.8 ps, 3.1%; branch 3 at q = (1/3, 0, 0), ×2, 37 cm⁻¹, 5.2 km/s, 7.0 ps, 3.0%; branch 3 at q = (0, 1/7, 0), ×2, 43 cm⁻¹, 4.9 km/s, 6.7 ps, 2.9%; branch 3 at q = (1/3, 1/7, 1/9), ×8, 66 cm⁻¹, 4.8 km/s, 2.5 ps, 2.8%; branch 1 at q = (1/3, 0, 0), ×2, 19 cm⁻¹, 2.7 km/s, 24 ps, 2.7%; branch 3 at q = (1/3, 0, 1/9), ×4, 50 cm⁻¹, 5.1 km/s, 4.0 ps, 2.6%. The modes nearest Γ also stand for the longer waves that the mesh misses, so their shares, and those of the lowest frequencies, depend on the mesh. The four-phonon rates are sampled at random, so the lifetime and share of a mode that is scattered mostly that way can be far off.", "It would be 12% higher without four-phonon scattering, the same with one isotope of each element, and the same by relaxation times, which treat every collision as resisting the flow. Tunnelling between modes gives 39% of it, or 0.59 W/(m K), which is left out of the shares of the heat above. Tunnelling isn't calculated again for any figure in grains, with one isotope or without four-phonon scattering. Our own correction for the longest sound waves, which phono3py's mesh samples poorly, gives 11% of the conductivity. In grains of 100 nm, whose walls scatter every phonon, it is 1.35 W/(m K), or 89% as much.", "At 600 K its phonons are strongly damped. Heat then also shifts their frequencies, which is left out, and can change the value by a third or more.", "A separate calculation of its harmonic spectrum, by frozen waves, found no imaginary mode at its own wavevectors."]}, "run_times": {"this_property": ["Drawing of randomly displaced supercells: 2 s on 4 vCPUs (AMD EPYC).", "r²SCAN single point, 82 runs: from 7 s (54 atoms, 6 k-points) to 40 s (90 atoms, 6 k-points) on 16 vCPUs, summing to 23 min.", "r²SCAN DFPT permittivity and Born charges with their ground state (18 atoms, 120 k-points, further k-points of its own for the field's response): 5.2 min on 4 vCPUs (Intel Xeon 6975P-C).", "phono3py and FourPhonon, phonon Boltzmann transport with three-phonon scattering and randomly sampled four-phonon processes, after a fit of force constants to given forces (18 atoms, 378 three-phonon q-points): 3.8 min on 16 vCPUs (Intel Xeon).", "Together these used 7.4 vCPU-hours."]}}